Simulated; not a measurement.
{"formula": "PNF2", "space_group": "Cmc2_1", "property": "refractive index and optical absorption", "method": {"name": "r²SCAN+rVV10 by independent particles, moved to HSE06's gap, without excitons, local fields, phonons or spin–orbit coupling", "program": "dft", "known_error": "In our tests on 54 crystals with direct gaps over 1.2 eV, it missed the refractive index measured below the gap by 3% on average, while Abbe numbers were about a quarter too high, and absorption near the edge was often only half the measured."}, "notes": ["Local fields would lower the index and the absorption most for light polarised perpendicular to its chains.", "The onsets rest on HSE06's gap, which is too narrow in such halides, and leave out excitons, which lower a real edge and so take back part of that error. In our tests on five, that gap lay from 1.5 eV under the measured edge of absorption to 0.3 above it.", "The remaining notes are on the crystal's structure and ground state.", "The gap of a halide in r²SCAN+rVV10 is typically 25 to 35% too narrow, by our tests."], "structure": {"cell": {"a": 8.373, "b": 5.143, "c": 4.907}, "sites": [["P", "4a", 0, 0.144, 0], ["N", "4a", 0, 0.0999, 0.3135], ["F", "8b", 0.1399, 0.3279, 0.9304]], "relaxed_in": "r²SCAN+rVV10", "starting_structure": "a calculated one from the Materials Project"}, "values": {"refractive_index_at_long_wavelengths": 1.53, "electronic_permittivity": 2.35, "refractive_index_at_589_nm": 1.54, "refractive_index_at_589_nm_by_polarisation": {"along a": 1.47, "along b": 1.53, "along c": 1.63}, "birefringence_at_long_wavelengths": 0.152, "birefringence_at_589_nm": 0.162, "abbe_number": 71, "onset_of_direct_absorption_at_1_per_μm_eV": 8.0, "onset_above_band_gap_eV": 0.34, "onset_of_direct_absorption_at_10_per_μm_eV": 8.04, "direct_absorption_at_589_nm_per_μm": 0, "efficiency_of_an_ideal_solar_cell_0.5_μm_thick_by_direct_absorption_percent": 0.0}, "measured": ["Measured on (NPF2)4 (P21/c): refractive index 1.463 (at 589 nm, greatest principal value, 293 K).", "Measured on (NPF2)4 (P21/c): refractive index 1.37 (at 589 nm, least principal value).", "Measured on (PNF2)4 (monoclinic, P21/c): refractive index 1.428 (single crystal, middle principal value).", "Measured on (PNF2)4 (monoclinic, P21/c): refractive index 1.379 (single crystal, least principal value).", "Measured on (NPF2)4 (P21/c): refractive index 1.43 (at 589 nm, middle principal value).", "Measured on (NPF2)4 (P21/c): refractive index 1.379 (at 589 nm, least principal value, 293 K).", "Measured on (NPF2)4 (P21/c): refractive index 1.46 (at 589 nm, greatest principal value)."], "ground_state": {"method": "r²SCAN+rVV10", "program": "dft", "energy_above_hull_meV_per_atom": 0, "magnetic_order": "none"}, "notes_on_the_results": {"notes": ["Every transition is moved up by 1.12 eV, which makes the least direct gap 7.66 eV, as in HSE06. That is also its band gap.", "The transition across r²SCAN+rVV10's least direct gap, at Γ, is weak: its Kane energy 2|p|²/m is 0.51 eV, as a mean over polarisations (0.00 along a, 0.00 along b and 1.5 along c). The first transition at that point whose mean Kane energy is 1 eV or more lies 0.74 eV higher.", "Direct absorption that is under 1 per μm, but can still matter in a thick piece, begins at the least direct gap of 7.66 eV.", "Some polarisation reaches 1 per μm at 7.82 eV, and at 9.43 eV all of them do, a spread of 1.61 eV. By axis, it is first reached at 9.25 eV along a, 9.43 eV along b and 7.82 eV along c.", "Up to 15 eV, the mean ε₂, smoothed, has 5 peaks, of which the lowest in energy and the most prominent are 2.0 at 8.2 eV, 3.0 at 10.3 eV, 2.3 at 13.4 eV and 2.2 at 14.1 eV."]}, "run_times": {"this_property": ["HSE06 single point with band energies (8 atoms, 64 k-points, bands at 2 k-points): 14 s on 16 vCPUs (Intel Xeon).", "r²SCAN+rVV10 single point with independent-particle optics, 2 runs (8 atoms, 144 k-points): 16 s (1 k-point for the optics, 18 empty bands) and 1.7 min (27 empty bands) on 4 vCPUs.", "Together these used 12 vCPU-minutes."]}}